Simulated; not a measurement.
{"formula": "V3Al7", "space_group": "C2/m", "property": "plasma frequency and Fermi velocity", "method": {"name": "r²SCAN", "program": "The DFT code and BoltzTraP2 26.3.1", "known_error": "In our tests on 28 metals, its plasma frequencies missed the measured ones by 13% in the median and were mostly too high, most of all in the magnets Fe and FeSn, at 1.7 and 2.6 times the measured."}, "notes": ["BoltzTraP2 interpolated the bands from 4142 irreducible k-points. The sums over the Fermi surface are at 300 K, without spin–orbit coupling. The plasma frequency is Drude's, unscreened. All electrons are taken to have one mean free path λ, which isn't calculated. Correlations that make electrons heavier are left out.", "These are the figures of the magnetic order that is given, and can change much with that order.", "The remaining notes are on the crystal's structure and ground state.", "r²SCAN can give a metal moments that are too large, or that the real one lacks, and can choose the wrong order."], "values": {"plasma_frequency_eV": 2.37, "rms_fermi_velocity_1e5_m_per_s": 2.63, "resistivity_times_mean_free_path_1e-16_ohm_m2": 25.0, "lowest_plasma_frequency_eV": 2.12, "highest_plasma_frequency_eV": 2.6, "resistivity_times_mean_free_path_along_best_axis_1e-16_ohm_m2": 19.7, "resistivity_times_mean_free_path_along_worst_axis_1e-16_ohm_m2": 32.9}, "structure": {"cell": {"a": 14.051, "b": 3.751, "c": 5.589, "beta": 98.19}, "sites": [["V", "2a", 0, 0, 0], ["V", "4i", 0.195, 0, 0.6055], ["Al", "2c", 0, 0, 0.5], ["Al", "4i", 0.2033, 0, 0.1063], ["Al", "4i", 0.3953, 0, 0.6984], ["Al", "4i", 0.4026, 0, 0.1993]], "relaxed_in": "r²SCAN", "starting_structure": "a calculated one from the Alexandria database"}, "ground_state": {"method": "r²SCAN", "program": "dft", "energy_above_hull_meV_per_atom": 75, "magnetic_order": "antiferromagnetic"}, "notes_on_the_results": {"notes": ["The plasma frequency is 2.60 eV at 3° from c, 2.37 along b and 2.12 at 3° from the normal to the bc plane, with a root mean square of 2.37. On their own k-mesh, these sums have 0.45 states per eV and atom at the Fermi level.", "The resistivity times λ is 19.7 × 10⁻¹⁶ Ω m² along c, 25.6 along b and 32.9 normal to the bc plane, with a harmonic mean of 25.0."]}, "run_times": {"this_property": ["r²SCAN single point with band energies, 17 runs (20 atoms, 378 k-points, spin-polarised): from 36 s (bands at 202 k-points) to 66 s (bands at 592 k-points) on 16 vCPUs (AMD EPYC), summing to 14 min.", "BoltzTraP2, band interpolation and Boltzmann transport, 4 runs (20 atoms, 22 bands): from 4 s (77 irreducible k-points) to 13 s (1,417 irreducible k-points) on 4 vCPUs (AMD EPYC), summing to 27 s.", "BoltzTraP2, band interpolation and Boltzmann transport (20 atoms, 22 bands, 4,142 irreducible k-points): 41 s on 32 vCPUs (AMD EPYC).", "Together these used 4.2 vCPU-hours."]}}